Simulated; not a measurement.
{"formula": "Ni2MnRhO6", "space_group": "R3", "property": "band gap", "method": {"name": "HSE06, without phonons or spin–orbit coupling", "program": "dft", "known_error": "In our tests on 44 magnetic insulators of 3d metals, HSE06 missed the measured gap, mostly an edge of absorption, by 0.7 eV on average, and was usually too wide."}, "notes": ["The least direct gap is taken within one spin.", "HSE06's band edges were sought on its k-mesh, at points where the ground state's bands lie at or near their edges, and where its own levels pointed to a narrower gap. So a place that symmetry doesn't fix is usually taken from those bands, and is only rough.", "An atomic sphere holds only a third to three quarters of a 4d or 5d ion's spin.", "Coordinates of k are in the reciprocal axes of the conventional cell.", "The remaining notes are on the crystal's structure and ground state.", "r²SCAN+U can choose the wrong magnetic order, or give one to a crystal that really has none."], "caution": "Some of these results are doubtful; see the notes after them.", "structure": {"cell": {"a": 5.004, "c": 13.506}, "sites": [["Ni", "3a", 0, 0, 0], ["Ni", "3a", 0, 0, 0.4989], ["Mn", "3a", 0, 0, 0.1995], ["Rh", "3a", 0, 0, 0.6983], ["O", "9b", 0.032, 0.6834, 0.2674], ["O", "9b", 0.0379, 0.3614, 0.77]], "relaxed_in": "r²SCAN+U (U = 2.4 eV on Ni and 1.7 eV on Mn)", "starting_structure": "a calculated one from the Alexandria database"}, "values": {"band_gap_eV": 0.43, "gap_type": "indirect", "valence_top_at": "near k = (0.29, 0, 1.25)", "conduction_bottom_at": "zone-boundary point k = (0, 0, 1.5)", "least_direct_gap_eV": 0.51, "least_direct_gap_at": "near k = (0, 0, 1)", "sizes_of_the_largest_moments_within_atomic_spheres_μB": {"Mn": 2.82, "Ni": 1.65, "Rh": 0.49}}, "ground_state": {"method": "r²SCAN+U", "program": "dft", "energy_above_hull_meV_per_atom": 87, "band_gap_eV": 0.0, "magnetic_order": "ferrimagnetic"}, "notes_on_the_results": {"notes": ["Both edges belong to the majority spin.", "HSE06 can hold up moments and open a false gap in a compound of a 4d or 5d metal that is really a metal, as many ruthenates and molybdates are.", "The remaining notes are on the crystal's structure and ground state.", "The crystal comes out as a metal with its U, which suits insulators: a U favours moments, and an order of charges or orbitals that would open a gap can be missed.", "The ground state leaves out spin–orbit coupling, which is strong on Rh, and can change or remove the moments, and with them the order and any gap."]}, "run_times": {"this_property": ["HSE06 single point with band energies, 4 runs (10 atoms, 196 k-points, spin-polarised): from 80 s (bands at 7 k-points) to 2.0 min (bands at 10 k-points) on 16 vCPUs (AMD EPYC), summing to 6.8 min.", "PBEsol+U single point, 6 runs (10 atoms, 3×3×3 k-mesh, spin-polarised): 6 to 10 s each on 4 vCPUs (AMD EPYC), summing to 51 s.", "PBEsol+U search for the lowest filling of the orbitals (10 atoms, 3×3×3 k-mesh, spin-polarised, light settings): 11 s on 4 vCPUs (AMD EPYC).", "Together these used 1.9 vCPU-hours."]}}